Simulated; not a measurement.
{"formula": "NaTlCo2Cl6", "space_group": "C2/c", "property": "relaxed structure and formation energy", "method": {"name": "r²SCAN+U+rVV10 (U = 2.3 eV on Co)", "program": "our DFT code", "known_error": "On oxides and halides with a U in our tests, it missed measured formation enthalpies by 0.03 eV per atom and volumes by 2% on average. Its competing phases and elements may have used any of our builds. Put on one zero, their energies agreed within 0.13 meV per atom in nine of ten, but about one magnetic run in fifty ended in another state."}, "notes": ["A learned potential took the relaxation's first steps, and DFT finished it. No distortion of lower symmetry was looked for, except any that an order of spins or orbitals brings, so the crystal may be unstable against one.", "The values with spin–orbit coupling rest on a further run, with no atom moved and the spins started along c. All the others leave it out. In our tests on six compounds, our DFT code and VASP differed by 0.01 eV per atom on average in the coupling's effect on the formation energy.", "The hull is built from a list of measured and predicted phases of these elements, in the same method. Most of those were relaxed by a learned potential and then loosely by DFT, which in a few left the potential's cell as it was.", "The energies of the metals with a U, and of O₂, F₂ and Cl₂, each have a shift that is fitted to measured formation enthalpies.", "A label such as Cl1 counts that element's sites, in the structure's order.", "The formation energy is relative to bcc Na, hcp Tl, Co's fitted energy and Cl₂'s fitted energy.", "Our list of phases has no other structure of this formula, so none was compared.", "In our tests on five chlorides and bromides, the gap in r²SCAN with a U was up to 1.5 eV too narrow.", "r²SCAN+U+rVV10 can choose the wrong magnetic order, or give one to a crystal that really has none."], "caution": "Some of these results are doubtful; see the notes after them.", "structure": {"cell": {"a": 13.844, "b": 12.816, "c": 6.227, "beta": 102.02}, "sites": [["Na", "4e", 0, 0.2025, 0.25], ["Tl", "4e", 0, 0.6012, 0.25], ["Co", "8f", 0.221, 0.0801, 0.5927], ["Cl", "8f", 0.1083, 0.1917, 0.6653], ["Cl", "8f", 0.1213, 0.3854, 0.2422], ["Cl", "8f", 0.1915, 0.0852, 0.2131]], "relaxed_in": "r²SCAN+U+rVV10 (U = 2.3 eV on Co)", "before_relaxation": {"source": "a calculated one from the Alexandria database", "space_group": "C2/c", "cell": {"a": 13.945, "b": 13.385, "c": 6.925, "beta": 110.07}, "sites": [["Na", "4e", 0, 0.2259, 0.25], ["Tl", "4e", 0, 0.602, 0.25], ["Co", "8f", 0.204, 0.0758, 0.6316], ["Cl", "8f", 0.115, 0.2106, 0.6559], ["Cl", "8f", 0.1266, 0.4009, 0.2311], ["Cl", "8f", 0.1567, 0.0584, 0.2799]]}}, "values": {"formation_energy_eV_per_atom": -1.207, "energy_above_hull_meV_per_atom": 88, "band_gap_eV": 3.21, "gap_is_direct": false, "least_direct_gap_eV": 3.24, "density_g_per_cm3": 3.43, "volume_Å3_per_atom": 27.02, "magnetic_order": "antiferromagnetic", "kind_of_order_is_decided_in_this_method": true, "net_moment_μB_per_formula_unit": 0.0, "formation_energy_with_spin_orbit_eV_per_atom": -1.188, "band_gap_with_spin_orbit_eV": 3.17, "dimensions_of_bonding": 3, "is_polar": false, "nearest_neighbours_Å": {"Co–Cl": 2.23, "Na–Cl": 2.71, "Tl–Cl": 3.15}, "neighbours": {"Na": "6 Cl (2 at 2.71, 2 at 2.89 and 2 at 3.10 Å)", "Tl": "6 Cl (2 at 3.15, 2 at 3.18 and 2 at 3.24 Å) [2 more Cl at 3.88 Å]", "Co": "4 Cl (1 at 2.23, 1 at 2.25 and 2 at 2.31 Å) [CoCl₄ tetrahedron, angles 102 to 116°]", "Cl1": "1 Co at 2.23 Å, 1 Na at 2.71 Å and 1 Tl at 3.15 Å", "Cl2": "1 Co at 2.25 Å, 1 Na at 2.89 Å and 2 Tl at 3.18 and 3.24 Å", "Cl3": "2 Co at 2.31 Å (107° apart) and 1 Na at 3.10 Å"}, "shortest_distances_of_other_pairs_Å": {"Na–Co": 3.7, "Co–Co": 3.73}, "lowest_mixture_of_other_formulas": [{"formula": "TlCoCl3", "space_group": "Pnma", "share_of_atoms": 0.5, "formation_energy_eV_per_atom": -1.117, "structure_is_by_analogy": true}, {"formula": "CoCl2", "space_group": "R-3m", "share_of_atoms": 0.3, "formation_energy_eV_per_atom": -1.06, "structure_is_from": "the Materials Project"}, {"formula": "NaCl", "space_group": "Fm-3m", "share_of_atoms": 0.2, "formation_energy_eV_per_atom": -2.091, "structure_is_from": "the Materials Project"}], "energy_above_that_mixture_meV_per_atom": 88}, "notes_on_the_results": {"notes": ["The crystal's relaxation moved far from the starting structure.", "Through its 6 Cl, Na shares edges with 3 Tl and 2 Co, and corners with 4 Co. Through its 6 Cl, Tl shares edges with 3 Na and 2 Tl, and corners with 6 Co. Through its 4 Cl, Co shares an edge with 1 Na, and corners with 2 Na, 3 Tl and 2 Co (Co–Cl–Co 107°).", "Occupations of the d shells' natural orbitals, out of 1 for each spin, with U = 2.3 eV on Co: Co, majority 1.00 × 4, 0.99 and minority 0.99 × 2, 0.12, 0.11, 0.09.", "The electrons with a U may settle in several states, and this is the lowest that a search found in this cell.", "The band gap is indirect, from a point near k = (0.67, 0.13, −0.25) to the zone-boundary point k = (0.5, 0.5, −0.5). The least direct gap lies at a point near k = (0.55, 0.21, −0.26). Here k is in the reciprocal axes of the conventional cell."]}, "run_times": {"relaxation_and_ground_state": ["The learned potential PET-OMat, first guess at the structure, which DFT may not use (20 atoms): 9 s on 4 vCPUs (AMD EPYC).", "Our DFT code, r²SCAN+U+rVV10 single point, 23 runs (spin-polarised): from 8 s (20 atoms, 18 k-points, light settings) to 61 s (20 atoms, 36 k-points, light settings) on 16 vCPUs (Intel Xeon), summing to 7.7 min.", "Our DFT code, r²SCAN+U+rVV10 single point (20 atoms, 18 k-points, light settings): 66 s on 4 vCPUs (Intel Xeon).", "Our DFT code, r²SCAN+U+rVV10 search for the lowest filling of the orbitals (20 atoms, 9 k-points, spin-polarised, light settings): 13 min on 4 vCPUs (Intel Xeon).", "Our DFT code, r²SCAN+U+rVV10 search for the lowest filling of the orbitals (20 atoms, 9 k-points, spin-polarised, light settings): 29 s on 16 vCPUs (Intel Xeon).", "Our DFT code, r²SCAN+U+rVV10 relaxation, 4 runs (20 atoms, spin-polarised): from 18 s (24 k-points, 2 steps) to 86 s (75 k-points, 4 steps) on 16 vCPUs (Intel Xeon), summing to 3.5 min.", "Our DFT code, r²SCAN+U+rVV10 single point with band energies, 4 runs (20 atoms, spin-polarised): from 23 s (18 k-points, bands at 20 k-points) to 84 s (75 k-points, bands at 113 k-points) on 16 vCPUs (Intel Xeon), summing to 3.7 min.", "Our DFT code, r²SCAN+U+rVV10+SOC single point with band energies (20 atoms, 18 k-points, bands at 20 k-points): 61 s on 16 vCPUs (Intel Xeon).", "Together these used 5.3 vCPU-hours."]}}